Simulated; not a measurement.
{"formula": "SnSi7N10", "space_group": "Pc", "property": "band gap", "method": {"name": "HSE06, without phonons or spin–orbit coupling, but for the values that name the coupling", "program": "dft", "known_error": "In our tests on 150 semiconductors to which it gave 1 to 4 eV, HSE06 missed the measured gap by 0.3 eV on average, and was up to about 1 eV too narrow in ionic ones."}, "notes": ["The change that spin–orbit coupling makes to the gap is from HSE06 made self-consistent with it.", "Coordinates of k are in the reciprocal axes of the conventional cell."], "structure": {"cell": {"a": 6.811, "b": 6.769, "c": 9.685, "beta": 106.22}, "sites": [["Sn", "2a", 0.0113, 0.0036, 0.0022], ["Si", "2a", 0.1215, 0.4032, 0.4073], ["Si", "2a", 0.3088, 0.3832, 0.7157], ["Si", "2a", 0.3675, 0.0257, 0.3493], ["Si", "2a", 0.4977, 0.3689, 0.0199], ["Si", "2a", 0.5491, 0.0243, 0.6572], ["Si", "2a", 0.6755, 0.3639, 0.3241], ["Si", "2a", 0.8575, 0.379, 0.6417], ["N", "2a", 0.0904, 0.4272, 0.7678], ["N", "2a", 0.1733, 0.1666, 0.368], ["N", "2a", 0.3012, 0.4983, 0.557], ["N", "2a", 0.3228, 0.1292, 0.6952], ["N", "2a", 0.4509, 0.1183, 0.0025], ["N", "2a", 0.5113, 0.4605, 0.8565], ["N", "2a", 0.5691, 0.1354, 0.3022], ["N", "2a", 0.7143, 0.4146, 0.158], ["N", "2a", 0.7466, 0.1638, 0.6553], ["N", "2a", 0.9, 0.3717, 0.4656]], "relaxed_in": "r²SCAN", "starting_structure": "a calculated one from the Alexandria database"}, "values": {"band_gap_eV": 3.76, "gap_type": "indirect", "valence_top_at": "zone-boundary point k = (0.5, 0.5, 0)", "conduction_bottom_at": "zone-boundary point k = (0, 0.5, 0)", "least_direct_gap_eV": 4.14, "least_direct_gap_at": "zone-boundary point k = (0, 0.5, 0)", "band_gap_with_spin_orbit_eV": 3.72, "least_direct_gap_with_spin_orbit_eV": 4.1}, "ground_state": {"method": "r²SCAN", "program": "dft", "energy_above_hull_meV_per_atom": 101, "band_gap_eV": 3.11, "band_gap_with_spin_orbit_eV": 3.08, "magnetic_order": "none"}, "run_times": {"this_property": ["HSE06 single point with band energies, 2 runs (36 atoms, 12 k-points): 19 s (bands at 1 k-point) and 28 s (bands at 7 k-points) on 16 vCPUs (AMD EPYC).", "HSE06+SOC single point with band energies (36 atoms, 12 k-points, bands at 1 k-point): 84 s on 32 vCPUs (AMD EPYC).", "Together these used 57 vCPU-minutes."]}}